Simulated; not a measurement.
{"formula": "Ag2ZnGeS4", "space_group": "I-4", "property": "point defect", "of": {"defect": "Zn on Ag's site", "site": ["Ag", "2a", 0, 0, 0]}, "method": {"name": "HSE06 supercell at one k-point, with the atoms held where r²SCAN left them after a search in PBEsol, and corrected for its size", "program": "VASP 6.6.1, with our DFT code for the band gap and the permittivities, and pydefect 0.10.1 for the correction", "known_error": "This sort of defect wasn't checked systematically, but donors' levels deeper than 0.1 eV were 0.3 eV from measured ones on average, and anion vacancies' 0.5 eV."}, "notes": ["Only the nearest neighbours are listed, so longer bonds may be left out.", "A shallow level's depth isn't the hybrid's own, since the model takes its mass and permittivity from the study in r²SCAN.", "The remaining notes are on the crystal's structure and ground state.", "r²SCAN puts Cu's and Ag's filled d levels too high, so such a compound's gap is typically 0.6 to 1.1 eV too narrow, and can close."], "caution": "Some of these results are doubtful; see the notes after them.", "values": {"host_band_gap_eV": 2.16, "stable_charges": [1, 0], "further_charges_may_be_stable": true, "transition_levels": [{"charges": "+1/0", "above_valence_band_eV": 2.13, "below_conduction_band_eV": 0.03, "kind": "shallow donor"}]}, "structure": {"cell": {"a": 5.743, "c": 10.414}, "sites": [["Ag", "2a", 0, 0, 0], ["Ag", "2c", 0, 0.5, 0.25], ["Zn", "2b", 0, 0, 0.5], ["Ge", "2d", 0, 0.5, 0.75], ["S", "8g", 0.2101, 0.2598, 0.6275]], "relaxed_in": "r²SCAN", "starting_structure": "a calculated one from the Materials Project"}, "ground_state": {"method": "r²SCAN", "program": "our DFT code", "energy_above_hull_meV_per_atom": 0, "magnetic_order": "none"}, "notes_on_the_results": {"notes": ["Charges from +1 to −3 were calculated, in a supercell of 48 atoms whose images lie 10.5 Å apart. There, at one mean-value k-point, away from Γ, VASP relaxed 21 defect structures with PBEsol, and then, with r²SCAN, the best at each charge that the defect held. A relaxation stops, often at its first step in the second functional, once it is predicted to gain under 4 meV more in the first or 8 meV in the second, and that gain is counted. One that runs out of steps may have up to 50 meV left. The size correction (after Kumagai and Oba) uses a static permittivity of 9.1 to 9.2 by axis. Of two sites it is on the one that is lowest at a charge of +1, by 0.19 eV in PBEsol. Its other charges were started only there, and on another site its levels may differ.", "VASP then ran HSE06 on five of the defect's structures and on the perfect cell, with the atoms held. Those are the states that were stable in r²SCAN or might become so, and the hybrid hasn't tested any other charge. The valence-band top is the perfect cell's highest level, moved by r²SCAN's step from its k-point to the true top, and the gap of 2.2 eV is HSE06's by our DFT code.", "As the Fermi level rises through the gap, the defect's charge goes from +1 to 0. (+1/0) is shallow: no deeper state of its electron was found, and a hydrogen-like model with a calculated band mass of 0.2 free-electron masses binds it by roughly 0.032 eV. No negative state was found to be stable in the gap (but no starting structure put a second electron into the first one's distortion).", "Counting from the valence-band top, the study from r²SCAN's energies, in the same gap, has (+1/0) at 2.00 eV. That study's energy at a charge of 0 isn't plain r²SCAN's, whose self-interaction tends to spread a carrier. The trapped electron's energy is taken from its orbital, as calculated in the same structure without that carrier. Not all of that study's levels are settled.", "At a charge of +1, it has 4 S at 2.38 Å, where Ag had 4 S at 2.54 Å.", "At a charge of −3 at least one starting structure didn't settle, or rearranged the whole cell, and is left out."]}, "run_times": {"this_property": ["Our DFT code, r²SCAN single point (8 atoms, 4×4×4 k-mesh): 9 s on 4 vCPUs (Intel Xeon Platinum 8375C).", "Our DFT code, HSE06 single point with band energies (8 atoms, 5×5×5 k-mesh, bands at 2 k-points): 73 s on 16 vCPUs (AMD EPYC).", "Our DFT code, r²SCAN single point with band energies (8 atoms, 5×5×5 k-mesh, bands at 4 k-points): 8 s on 4 vCPUs (AMD EPYC).", "Our DFT code, r²SCAN DFPT Γ-point phonons, permittivity and Born charges with their ground state (8 atoms, 128 k-points, further k-points of its own for the field's response): 2.9 min on 4 vCPUs (Intel Xeon Platinum 8375C).", "pydefect, finite-size charge corrections, 30 runs: 2 to 3 s each on 4 vCPUs, summing to 63 s.", "Its runs, timed or not, include those on the perfect crystal, and the semilocal search for the defect's structures."]}}